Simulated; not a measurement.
{"formula": "Tl6SCl4", "space_group": "P4/mnc", "property": "infrared spectrum", "method": {"name": "r²SCAN+rVV10, from the harmonic vibrations at Γ and the Born charges, with the response to a field in r²SCAN", "program": "dft", "known_error": "In our tests of r²SCAN on 200 measured infrared and Raman lines of 41 crystals, half of the frequencies were within 1.6% and nine in ten within 7%, soft ones worst, but no intensity was compared with a measurement."}, "notes": ["By symmetry, the optical modes are 4A1g + 4B1g + 3B2g + 7Eg, seen in Raman spectra alone; 4A2u + 10Eu, seen in infrared spectra alone; and 4A1u + 5A2g + 3B1u + 2B2u, seen in neither.", "Only a few kinds of bond are examined in naming a mode's motion, so it may also stretch others.", "The lines are at their harmonic, transverse frequencies. Stability away from Γ wasn't calculated. Intensities are areas, averaged over directions and for a mole of the formula as it's written. A relative one has the largest as 100, and is null where symmetry forbids the line. Brackets give the direction of the field that is absorbed. Only the main shares of the kinetic energy are given.", "The values leave out spin–orbit coupling.", "The remaining notes are on the crystal's structure and ground state.", "Without spin–orbit coupling, the gap in r²SCAN+rVV10 of a halide of Tl or Pb is typically about 10% too narrow.", "With spin–orbit coupling a gap in r²SCAN+rVV10 is usually too narrow, so it needn't be nearer the real one than the gap without."], "caution": "Some of these results are doubtful; see the notes after them.", "values": {"infrared_active_lines": 14, "strongest_line_cm-1": 90, "its_intensity_km_per_mol": 1180, "total_intensity_km_per_mol": 3001, "highest_polar_longitudinal_frequency_cm-1": 242, "lines": [{"frequency_cm-1": 17, "symmetry": "Eg", "relative_intensity": null, "raman_active": true, "kinetic_energy": "Tl 91%", "motion": "turns Tl₆S groups"}, {"frequency_cm-1": 27, "symmetry": "Eu (⊥ c)", "relative_intensity": 0, "raman_active": false, "kinetic_energy": "Tl 97%", "motion": "bends Tl₆S groups"}, {"frequency_cm-1": 28, "symmetry": "Eg", "relative_intensity": null, "raman_active": true, "kinetic_energy": "Tl 99%", "motion": "turns Tl₆S groups"}, {"frequency_cm-1": 31, "symmetry": "Eu (⊥ c)", "relative_intensity": 0, "raman_active": false, "kinetic_energy": "Tl 99%", "motion": "bends Tl₆S groups"}, {"frequency_cm-1": 33, "symmetry": "B1u", "relative_intensity": null, "raman_active": false, "kinetic_energy": "Tl 100%", "motion": "bends Tl₆S groups"}, {"frequency_cm-1": 34, "symmetry": "A1g", "relative_intensity": null, "raman_active": true, "kinetic_energy": "Tl 97%", "motion": "turns Tl₆S groups"}, {"frequency_cm-1": 36, "symmetry": "Eg", "relative_intensity": null, "raman_active": true, "kinetic_energy": "Tl 97%", "motion": "bends Tl₆S groups"}, {"frequency_cm-1": 38, "symmetry": "B2u", "relative_intensity": null, "raman_active": false, "kinetic_energy": "Tl 99%", "motion": "bends Tl₆S groups"}, {"frequency_cm-1": 38, "symmetry": "Eu (⊥ c)", "relative_intensity": 0, "raman_active": false, "kinetic_energy": "Tl 89%"}, {"frequency_cm-1": 39, "symmetry": "A1u", "relative_intensity": null, "raman_active": false, "kinetic_energy": "Tl 95%", "motion": "shifts Tl₆S groups"}, {"frequency_cm-1": 40, "symmetry": "A2g", "relative_intensity": null, "raman_active": false, "kinetic_energy": "Tl 100%", "motion": "turns Tl₆S groups"}, {"frequency_cm-1": 43, "symmetry": "Eu (⊥ c)", "relative_intensity": 0, "raman_active": false, "kinetic_energy": "Tl 98%", "motion": "bends Tl₆S groups"}, {"frequency_cm-1": 44, "symmetry": "B1g", "relative_intensity": null, "raman_active": true, "kinetic_energy": "Tl 96%", "motion": "bends Tl₆S groups"}, {"frequency_cm-1": 46, "symmetry": "A2u (∥ c)", "relative_intensity": 0, "raman_active": false, "kinetic_energy": "Tl 97%", "motion": "bends Tl₆S groups"}, {"frequency_cm-1": 49, "symmetry": "B2g", "relative_intensity": null, "raman_active": true, "kinetic_energy": "Tl 100%", "motion": "stretches Tl–S antisymmetrically"}, {"frequency_cm-1": 51, "symmetry": "Eg", "relative_intensity": null, "raman_active": true, "kinetic_energy": "Tl 87%", "motion": "bends Tl₆S groups"}, {"frequency_cm-1": 60, "symmetry": "Eu (⊥ c)", "relative_intensity": 1, "raman_active": false, "kinetic_energy": "Tl 96%", "motion": "bends Tl₆S groups"}, {"frequency_cm-1": 61, "symmetry": "A1u", "relative_intensity": null, "raman_active": false, "kinetic_energy": "Tl 99%", "motion": "bends Tl₆S groups"}, {"frequency_cm-1": 62, "symmetry": "B1g", "relative_intensity": null, "raman_active": true, "kinetic_energy": "Tl 98%", "motion": "stretches Tl–S antisymmetrically"}, {"frequency_cm-1": 64, "symmetry": "A1g", "relative_intensity": null, "raman_active": true, "kinetic_energy": "Tl 100%", "motion": "stretches Tl–S antisymmetrically"}, {"frequency_cm-1": 64, "symmetry": "B2g", "relative_intensity": null, "raman_active": true, "kinetic_energy": "Tl 96%", "motion": "bends Tl₆S groups"}, {"frequency_cm-1": 66, "symmetry": "A2g", "relative_intensity": null, "raman_active": false, "kinetic_energy": "Tl 94%", "motion": "stretches Tl–S antisymmetrically"}, {"frequency_cm-1": 78, "symmetry": "A2u (∥ c)", "relative_intensity": 51, "raman_active": false, "kinetic_energy": "Cl 89%"}, {"frequency_cm-1": 79, "symmetry": "Eu (⊥ c)", "relative_intensity": 22, "raman_active": false, "kinetic_energy": "Cl 86%"}, {"frequency_cm-1": 81, "symmetry": "B1g", "relative_intensity": null, "raman_active": true, "kinetic_energy": "Cl 94%"}, {"frequency_cm-1": 85, "symmetry": "A2g", "relative_intensity": null, "raman_active": false, "kinetic_energy": "Tl 97%", "motion": "stretches Tl–S symmetrically"}, {"frequency_cm-1": 88, "symmetry": "Eg", "relative_intensity": null, "raman_active": true, "kinetic_energy": "Cl 84%, Tl 16%"}, {"frequency_cm-1": 90, "symmetry": "Eu (⊥ c)", "relative_intensity": 100, "raman_active": false, "kinetic_energy": "Cl 82%"}, {"frequency_cm-1": 91, "symmetry": "A1g", "relative_intensity": null, "raman_active": true, "kinetic_energy": "Tl 97%", "motion": "stretches Tl–S symmetrically"}, {"frequency_cm-1": 93, "symmetry": "Eg", "relative_intensity": null, "raman_active": true, "kinetic_energy": "Cl 91%"}, {"frequency_cm-1": 93, "symmetry": "B2u", "relative_intensity": null, "raman_active": false, "kinetic_energy": "Cl 99%"}, {"frequency_cm-1": 104, "symmetry": "A1g", "relative_intensity": null, "raman_active": true, "kinetic_energy": "Cl 94%"}, {"frequency_cm-1": 111, "symmetry": "Eu (⊥ c)", "relative_intensity": 2, "raman_active": false, "kinetic_energy": "Cl 94%"}, {"frequency_cm-1": 111, "symmetry": "B1u", "relative_intensity": null, "raman_active": false, "kinetic_energy": "Cl 100%"}, {"frequency_cm-1": 112, "symmetry": "Eg", "relative_intensity": null, "raman_active": true, "kinetic_energy": "Cl 99%"}, {"frequency_cm-1": 123, "symmetry": "A1u", "relative_intensity": null, "raman_active": false, "kinetic_energy": "Cl 98%"}, {"frequency_cm-1": 129, "symmetry": "B1u", "relative_intensity": null, "raman_active": false, "kinetic_energy": "Cl 100%"}, {"frequency_cm-1": 131, "symmetry": "B1g", "relative_intensity": null, "raman_active": true, "kinetic_energy": "Cl 100%"}, {"frequency_cm-1": 136, "symmetry": "A2u (∥ c)", "relative_intensity": 3, "raman_active": false, "kinetic_energy": "Cl 90%"}, {"frequency_cm-1": 149, "symmetry": "B2g", "relative_intensity": null, "raman_active": true, "kinetic_energy": "Cl 96%"}, {"frequency_cm-1": 150, "symmetry": "A2g", "relative_intensity": null, "raman_active": false, "kinetic_energy": "Cl 97%"}, {"frequency_cm-1": 153, "symmetry": "A2g", "relative_intensity": null, "raman_active": false, "kinetic_energy": "Cl 93%"}, {"frequency_cm-1": 187, "symmetry": "Eu (⊥ c)", "relative_intensity": 3, "raman_active": false, "kinetic_energy": "S 94%", "motion": "stretches Tl–S antisymmetrically"}, {"frequency_cm-1": 189, "symmetry": "Eu (⊥ c)", "relative_intensity": 27, "raman_active": false, "kinetic_energy": "S 88%", "motion": "stretches Tl–S antisymmetrically"}, {"frequency_cm-1": 197, "symmetry": "A1u", "relative_intensity": null, "raman_active": false, "kinetic_energy": "S 94%", "motion": "stretches Tl–S antisymmetrically"}, {"frequency_cm-1": 202, "symmetry": "A2u (∥ c)", "relative_intensity": 44, "raman_active": false, "kinetic_energy": "S 84%", "motion": "stretches Tl–S antisymmetrically"}]}, "structure": {"cell": {"a": 8.311, "c": 9.167}, "sites": [["Tl", "4e", 0, 0, 0.3069], ["Tl", "8h", 0.1223, 0.328, 0], ["S", "2a", 0, 0, 0], ["Cl", "8g", 0.1635, 0.6635, 0.25]], "relaxed_in": "r²SCAN+rVV10", "starting_structure": "a calculated one from the Materials Project"}, "ground_state": {"method": "r²SCAN+rVV10", "program": "dft", "energy_above_hull_meV_per_atom": 0, "magnetic_order": "none"}, "notes_on_the_results": {"notes": ["The Born charges, as means over directions and each element's atoms, are 1.97 for Tl, −3.64 for S and −2.05 for Cl. A line's dipole needn't follow from the mean Born charges, since their principal values run from 1.54 to 2.47 for Tl.", "The lowest vibration at Γ, at 17 cm⁻¹, is too near zero to tell whether the crystal would distort."]}, "run_times": {"this_property": ["r²SCAN+rVV10 finite-difference Γ-point phonons with their ground state (22 atoms, 36 k-points): 64 s on 16 vCPUs (AMD EPYC).", "r²SCAN DFPT permittivity and Born charges with their ground state (22 atoms, 36 k-points, 5×5×5 k-mesh for the density and further k-points of its own for the field's response): 1.8 min on 16 vCPUs (AMD EPYC).", "Together these used 45 vCPU-minutes."]}}